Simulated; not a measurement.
{"material": "amorphous SiO₂/largely crystalline HfO₂ with an oxide layer of 50% Ce and 50% Te", "family": "dipole layers between amorphous silica and largely crystalline hafnia", "design": {"dopant": "Ce", "codopant": "Te", "share": 50}, "added_cations_1e14_per_cm2": {"Ce": 3.63, "Te": 3.63}, "method": "Learned potentials made this structure. NEP89 quenched the two films, and PET-MAD relaxed them, and then, with every mass set to 25 u, melted the middle of the stack at 5000 K, held it at 3200 K for 4.5 ps, cooled it to 1400 K in 9 ps and then to 100 K, and relaxed it. r²SCAN at 500 eV (PAW, Γ point, dipole correction) then relaxed it for up to 12 steps, towards 0.12 eV/Å. Atoms tagged 0 stayed where the potentials put them, and those tagged 2 moved as one body. The undoped stacks' and crystalline oxides' values were calculated beforehand in the DFT code, with the same PAW files. A threshold shift is the vacuum step of a blank, which is the same stack with a layer of HfO₂, less this stack's.", "check_against_measurements": "This method missed its check: for six elements, differences between mean shifts were 0.32 V off, where 0.25 was allowed and predicting no change gives 0.44. That supports a large change's direction, and not its size. The other quantities are unchecked. No measured shift was compared for Ce. No measured shift was compared for Te.", "limits": "There is no silicon channel, gate metal or fixed charge, and the layer was put at the interface by hand. The potentials have no explicit long-range electrostatics. PET-MAD's energies favour large dipoles more than r²SCAN's do, so it probably exaggerates differences between layers. The slab's free faces can set its gap. The melt's height is fixed by an assumed volume for each oxide, which the added thickness mostly repeats.", "note": "This is one small glass. Its step scatters from glass to glass by 0.6 to 1.2 V, depending on the layer, so only the mean of many is a prediction. A state's shares are as the DFT code divides it among the atoms, and another division would give other shares.", "zero_of_the_shifts": "The blank only adds HfO₂ to HfO₂, which should shift nothing, yet its vacuum step lies 0.26 ± 0.05 V from that of the stack with no layer, for an unknown cause. So the zero of these shifts is unsure by about that much, and those from the blank were mostly more negative than the measured ones.", "threshold_shift_of_all_cells_V": {"mean": -0.607, "standard_error": 0.07, "cells": 121, "mean_from_the_stack_with_no_layer": -0.352}, "r2SCAN": {"vacuum_step_hafnia_less_silica_eV": -1.256, "slab_gap_eV": 1.758, "highest_filled_state_shares": {"O": 0.92, "Si": 0.0, "Hf": 0.03, "Te": 0.01, "Ce": 0.04}, "lowest_empty_state_shares": {"O": 0.04, "Si": 0.0, "Hf": 0.0, "Te": 0.0, "Ce": 0.96}, "threshold_shift_V": -0.574, "largest_force_left_eV_per_angstrom": 0.104, "dopants": {"Ce": {"effective_coordination_number": 5.63, "oxygen_bond_angstrom": 2.259, "share_of_its_oxygens_on_Si": 0.36, "share_of_its_oxygens_on_Hf": 0.55}, "Te": {"effective_coordination_number": 3.38, "oxygen_bond_angstrom": 1.931, "share_of_its_oxygens_on_Si": 0.43, "share_of_its_oxygens_on_Hf": 0.43}}, "Si_O_Si_bridges": 39, "oxygens_on_one_Si": 19, "O_O_bonds": 0}, "structure_from_the_learned_potentials": {"cell_angstrom": [10.5, 10.5, 30.0], "elements": "O O Si O O Si O O O O Si Si O Si O O Si Si Si O Si O O O Si Si O O O O Si Si O O O O Si O O O O O Si O Si Si O Si O O O O Si O O O O O O O O Si O Si Si Si O O Si O O O O O Hf O O O O O O Hf Hf Hf Hf O Hf Hf O O O O O O O Hf O Hf O O O O O O Hf O Hf Hf O O Hf O Hf O O O O O Hf Hf Hf O O Hf O O O Hf O O O Hf Hf O O Hf O O O O Hf Hf O O O O O Te O O Te O Te Ce O O O Ce O Ce O O O O Ce O O Te", "tags": "100111001101111001110010100101000110100000010100001100010110011111110101211221212111122111112222212112211222112221221111111122221112212212112222111111111111111111111111", "positions_angstrom": [[9.003, 8.01, 11.753], [4.109, 6.675, 7.558], [1.584, 4.051, 8.081], [3.878, 3.693, 18.856], [6.662, 6.035, 11.534], [9.124, 9.358, 10.934], [2.352, 7.379, 5.804], [8.678, 5.124, 7.698], [4.523, 1.378, 10.323], [8.861, 3.363, 9.826], [1.629, 8.667, 6.525], [3.213, 8.896, 11.455], [9.136, 4.989, 11.92], [1.293, 9.239, 9.519], [7.668, 7.985, 14.738], [1.655, 8.47, 8.151], [7.398, 9.168, 8.614], [4.964, 2.467, 19.57], [5.022, 1.758, 14.494], [7.508, 5.976, 18.124], [3.836, 0.393, 6.383], [2.869, 3.189, 7.613], [6.16, 3.679, 19.722], [0.127, 3.354, 7.917], [3.57, 6.086, 12.358], [7.943, 5.652, 6.334], [7.91, 9.407, 5.514], [10.239, 9.496, 9.755], [6.96, 10.434, 7.694], [4.138, 9.306, 10.136], [5.672, 6.67, 7.977], [6.789, 10.482, 6.073], [5.194, 10.15, 5.833], [2.976, 2.963, 11.593], [1.803, 8.386, 10.792], [5.534, 3.272, 6.739], [1.816, 4.072, 11.247], [0.074, 8.82, 6.037], [6.182, 8.06, 8.673], [6.534, 6.389, 6.646], [7.602, 4.289, 5.462], [2.514, 9.981, 6.131], [3.943, 3.288, 6.383], [2.041, 0.222, 9.615], [9.007, 8.393, 6.24], [2.282, 8.962, 17.816], [3.984, 0.674, 7.988], [2.973, 6.073, 6.552], [8.116, 2.613, 7.364], [3.692, 1.853, 5.629], [1.757, 4.381, 9.672], [2.077, 5.364, 12.201], [9.042, 3.619, 8.212], [3.614, 4.779, 5.729], [7.008, 1.477, 5.428], [4.168, 5.75, 10.881], [8.846, 6.849, 5.687], [4.378, 5.553, 13.637], [8.504, 2.508, 12.457], [8.65, 8.45, 7.838], [5.913, 5.393, 8.946], [3.71, 0.268, 9.516], [5.066, 1.914, 12.857], [9.293, 3.515, 11.402], [4.553, 2.513, 11.45], [5.676, 5.228, 10.57], [6.585, 1.325, 14.832], [5.592, 3.631, 10.933], [7.038, 2.917, 6.198], [7.744, 9.66, 10.104], [1.665, 5.462, 7.303], [4.051, 0.5, 14.941], [0.399, 6.067, 24.565], [4.099, 2.565, 20.984], [8.22, 0.631, 16.677], [8.039, 7.808, 22.556], [5.319, 0.813, 22.751], [1.287, 9.896, 14.173], [8.083, 2.556, 24.511], [3.97, 9.594, 20.9], [0.394, 2.567, 24.57], [5.367, 9.846, 19.164], [2.561, 7.791, 20.484], [10.204, 9.558, 18.97], [2.507, 4.262, 20.394], [0.392, 9.57, 24.572], [6.791, 4.308, 24.138], [7.65, 7.743, 20.459], [9.232, 9.637, 20.861], [8.561, 2.548, 16.764], [1.19, 7.848, 18.386], [1.202, 4.496, 15.697], [8.039, 4.306, 22.553], [8.083, 9.553, 24.517], [5.318, 4.313, 22.748], [1.541, 7.818, 24.142], [0.068, 0.815, 22.754], [2.486, 0.709, 20.38], [2.789, 7.824, 22.556], [1.582, 2.482, 20.373], [2.621, 9.074, 16.269], [8.039, 0.805, 22.558], [5.318, 7.816, 22.75], [9.136, 7.804, 19.025], [5.322, 5.063, 15.368], [0.066, 7.818, 22.756], [4.203, 2.564, 23.037], [6.79, 7.808, 24.141], [9.029, 0.638, 14.65], [6.188, 7.949, 18.922], [1.539, 0.818, 24.146], [8.088, 6.052, 24.511], [9.454, 2.562, 23.04], [6.118, 4.164, 17.106], [5.642, 2.561, 24.565], [2.834, 9.569, 24.516], [9.236, 4.368, 18.873], [8.806, 2.578, 20.965], [7.93, 4.381, 20.44], [8.084, 4.422, 16.864], [10.314, 6.047, 19.063], [7.376, 5.12, 15.042], [1.81, 1.937, 14.097], [7.985, 0.794, 20.478], [2.79, 4.316, 22.552], [2.84, 6.068, 24.506], [2.837, 2.571, 24.514], [9.456, 6.062, 23.039], [1.586, 10.381, 18.32], [9.39, 9.488, 16.981], [1.32, 6.096, 20.484], [9.452, 9.565, 23.043], [6.788, 0.808, 24.143], [1.557, 4.728, 18.466], [5.646, 6.062, 24.562], [4.206, 6.065, 23.034], [6.643, 6.039, 20.649], [0.068, 4.313, 22.754], [9.194, 6.06, 20.874], [6.72, 9.595, 20.648], [1.544, 4.315, 24.14], [4.202, 9.565, 23.041], [5.641, 9.561, 24.569], [2.789, 0.822, 22.559], [9.0, 0.687, 18.751], [3.586, 8.524, 18.699], [3.843, 6.073, 20.697], [2.497, 3.819, 17.046], [3.614, 5.285, 16.718], [10.166, 6.25, 14.109], [0.705, 6.362, 15.593], [3.973, 1.089, 18.971], [7.882, 0.827, 13.216], [8.153, 6.507, 13.049], [4.571, 3.132, 15.168], [3.614, 7.714, 12.459], [9.482, 0.092, 11.968], [7.464, 7.884, 16.745], [6.202, 1.296, 19.606], [1.203, 0.883, 12.504], [0.44, 3.17, 11.56], [5.584, 6.784, 16.495], [6.599, 10.105, 17.411], [9.793, 6.071, 16.876], [5.406, 5.766, 18.646], [1.346, 9.462, 20.579], [3.005, 10.312, 12.195], [2.183, 0.413, 15.466]]}, "structure_after_r2SCAN": {"cell_angstrom": [10.5, 10.5, 30.0], "elements": "O O Si O O Si O O O O Si Si O Si O O Si Si Si O Si O O O Si Si O O O O Si Si O O O O Si O O O O O Si O Si Si O Si O O O O Si O O O O O O O O Si O Si Si Si O O Si O O O O O Hf O O O O O O Hf Hf Hf Hf O Hf Hf O O O O O O O Hf O Hf O O O O O O Hf O Hf Hf O O Hf O Hf O O O O O Hf Hf Hf O O Hf O O O Hf O O O Hf Hf O O Hf O O O O Hf Hf O O O O O Te O O Te O Te Ce O O O Ce O Ce O O O O Ce O O Te", "tags": "100111001101111001110010100101000110100000010100001100010110011111110101211221212111122111112222212112211222112221221111111122221112212212112222111111111111111111111111", "positions_angstrom": [[9.092, 8.256, 11.778], [4.109, 6.675, 7.558], [1.584, 4.051, 8.081], [3.838, 3.943, 18.634], [6.66, 6.118, 11.489], [9.138, 9.544, 10.874], [2.352, 7.379, 5.804], [8.678, 5.124, 7.698], [4.523, 1.44, 10.299], [8.845, 3.388, 9.818], [1.629, 8.667, 6.525], [3.192, 8.968, 11.45], [9.212, 5.192, 11.757], [1.287, 9.301, 9.486], [7.677, 8.209, 14.581], [1.655, 8.47, 8.151], [7.398, 9.168, 8.614], [4.924, 2.734, 19.348], [5.029, 1.893, 14.459], [7.523, 6.194, 18.023], [3.836, 0.393, 6.383], [2.869, 3.189, 7.613], [6.106, 3.958, 19.558], [0.127, 3.354, 7.917], [3.559, 6.168, 12.284], [7.943, 5.652, 6.334], [7.91, 9.407, 5.514], [10.242, 9.631, 9.686], [6.96, 10.434, 7.694], [4.135, 9.346, 10.137], [5.672, 6.67, 7.977], [6.789, 10.482, 6.073], [5.194, 10.15, 5.833], [2.945, 3.012, 11.548], [1.768, 8.484, 10.793], [5.534, 3.272, 6.739], [1.796, 4.138, 11.231], [0.074, 8.82, 6.037], [6.182, 8.06, 8.673], [6.534, 6.389, 6.646], [7.602, 4.289, 5.462], [2.514, 9.981, 6.131], [3.943, 3.288, 6.383], [2.05, 0.276, 9.589], [9.007, 8.393, 6.24], [2.26, 9.176, 17.642], [3.984, 0.674, 7.988], [2.973, 6.073, 6.552], [8.116, 2.613, 7.364], [3.692, 1.853, 5.629], [1.75, 4.42, 9.658], [2.078, 5.432, 12.162], [9.042, 3.619, 8.212], [3.614, 4.779, 5.729], [7.008, 1.477, 5.428], [4.157, 5.882, 10.802], [8.846, 6.849, 5.687], [4.42, 5.604, 13.502], [8.432, 2.771, 12.456], [8.65, 8.45, 7.838], [5.913, 5.393, 8.946], [3.718, 0.307, 9.516], [5.049, 1.988, 12.824], [9.287, 3.677, 11.365], [4.527, 2.578, 11.423], [5.659, 5.302, 10.559], [6.606, 1.479, 14.772], [5.55, 3.721, 10.952], [7.038, 2.917, 6.198], [7.726, 9.719, 10.082], [1.665, 5.462, 7.303], [4.048, 0.665, 14.937], [0.346, 6.35, 24.349], [4.056, 2.82, 20.764], [8.206, 0.89, 16.477], [7.986, 8.091, 22.341], [5.265, 1.095, 22.536], [1.202, 10.128, 14.097], [8.03, 2.839, 24.295], [3.937, 9.895, 20.69], [0.34, 2.85, 24.354], [5.344, 10.105, 18.954], [2.493, 8.039, 20.285], [10.163, 9.831, 18.765], [2.456, 4.519, 20.19], [0.338, 9.852, 24.356], [6.738, 4.59, 23.922], [7.606, 8.007, 20.248], [9.198, 9.927, 20.652], [8.635, 2.794, 16.54], [1.167, 8.072, 18.214], [1.192, 4.767, 15.53], [7.986, 4.588, 22.337], [8.03, 9.836, 24.301], [5.265, 4.595, 22.532], [1.488, 8.101, 23.927], [0.015, 1.098, 22.538], [2.469, 0.971, 20.174], [2.736, 8.107, 22.34], [1.546, 2.746, 20.162], [2.595, 9.264, 16.093], [7.986, 1.087, 22.342], [5.265, 8.098, 22.534], [9.112, 8.082, 18.824], [5.36, 5.222, 15.246], [0.013, 8.1, 22.54], [4.15, 2.846, 22.822], [6.736, 8.091, 23.925], [9.056, 0.847, 14.485], [6.161, 8.205, 18.721], [1.486, 1.1, 23.93], [8.035, 6.335, 24.296], [9.401, 2.845, 22.824], [6.175, 4.352, 16.954], [5.589, 2.844, 24.349], [2.781, 9.852, 24.3], [9.251, 4.597, 18.678], [8.743, 2.86, 20.748], [7.89, 4.663, 20.232], [8.122, 4.647, 16.711], [10.276, 6.309, 18.866], [7.412, 5.347, 14.881], [1.862, 2.113, 13.992], [7.948, 1.073, 20.264], [2.737, 4.598, 22.336], [2.786, 6.35, 24.291], [2.784, 2.853, 24.298], [9.403, 6.344, 22.823], [1.566, 10.606, 18.114], [9.374, 9.747, 16.787], [1.26, 6.348, 20.309], [9.399, 9.847, 22.827], [6.735, 1.09, 23.927], [1.555, 5.013, 18.26], [5.593, 6.344, 24.346], [4.153, 6.347, 22.818], [6.586, 6.318, 20.5], [0.015, 4.595, 22.538], [9.145, 6.335, 20.658], [6.687, 9.873, 20.43], [1.491, 4.598, 23.925], [4.149, 9.848, 22.825], [5.588, 9.843, 24.353], [2.736, 1.104, 22.343], [8.973, 0.962, 18.545], [3.561, 8.754, 18.523], [3.794, 6.344, 20.464], [2.472, 4.056, 16.864], [3.616, 5.485, 16.514], [10.23, 6.492, 13.95], [0.727, 6.627, 15.442], [3.939, 1.354, 18.738], [7.879, 1.037, 13.088], [8.186, 6.678, 12.96], [4.597, 3.282, 15.11], [3.571, 7.787, 12.46], [9.444, 0.373, 11.807], [7.464, 8.113, 16.59], [6.17, 1.574, 19.374], [1.219, 1.01, 12.421], [0.414, 3.264, 11.564], [5.598, 6.965, 16.337], [6.606, 10.332, 17.225], [9.783, 6.349, 16.681], [5.371, 6.026, 18.482], [1.315, 9.732, 20.378], [3.015, 10.39, 12.173], [2.162, 0.628, 15.375]]}, "run_times": ["melt and quench of 2 cells with the learned potential PET-MAD, 64 runs (168 atoms): 3,313 to 7,117 s each on 4 vCPUs (AMD EPYC).", "r²SCAN relaxation, 127 runs (168 atoms): 425 to 18,325 s each on 16 vCPUs (AMD EPYC, Intel Xeon).", "HSE06 single point, 4 runs (168 atoms): 764 to 3,109 s each on 16 vCPUs (AMD EPYC, Intel Xeon)."]}